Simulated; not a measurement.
{"what": "One Xe atom of 4 eV hits bare Pt(111), at 45° from the normal, as an ion from a plasma would", "aimed_at": "point 21 of an evenly scattered sequence, travelling at 196° from the x axis", "series": "Other records change one of the energy, the projectile, the angle, the aim and the surface.", "method": "Born–Oppenheimer dynamics on r²SCAN forces from plane-wave PAW DFT in VASP, at a cutoff of 400 eV, with the PAW files Pt and Xe_GW, the Γ point, Gaussian smearing of 0.2 eV and no dipole correction. Our script moved the atoms by velocity Verlet, with a varying time step. The slab was relaxed in r²SCAN, to forces of 0.02 eV/Å, and starts at rest, with no thermal or zero-point motion. The Xe arrives as a neutral atom with 4 eV far from the surface, and stands for an ion that has been neutralised on its way in. The atoms at the slab's back are on weak springs, with friction and a mass of at least 16 daltons, so that they take up the shock as a deep solid would. Atoms over 5.5 Å to the side of the first contact have a weaker friction, which takes up what would have spread sideways, unless the projectile has touched them or they're off their sites. Spin-polarised states are tried as atoms come loose, but only for H and for those with two or more unpaired electrons when free, and not always for fast ones, which can be taken out from 1 Å beyond a bond's length. If a trial's state is lower, and the atom or group that gains the moment is loose, that gets the difference back as motion, having been pulled back by too high a state. Otherwise the difference is lost. Whatever comes clear of the slab is taken out of the cell, and its energy is corrected for the rest of its way by calculating it and the slab apart. The run ends 60 fs after the last atom had 1 eV or was on its way out, or at a limit of time or steps. It goes on for up to 510 fs after the hardest collision while a halogen, or a projectile heavier than He, is driven in and most of the energy is potential, since it may then rebound. If a bond has changed, an atom other than H is over 2 Å from its place, or the slab has gained or lost an atom, it's then relaxed with its back held, which is a sudden quench.", "surface": "The slab was cut from the bulk crystal, with 5 atomic layers. The lowest 2 are held at the bulk's places. For this impact it was repeated sideways, to 2.33 times the area. The cell is Pt₁₄₀, over 187 Å², and 9.0 Å thick. Here only 28 atoms count as its back, and the rest are free.", "known_errors": "This is one trajectory, and no yield or mean. The first collision changes smoothly with the aim and the energy, but what leaves and what damage stays can change wholly with a shift of a few tenths of an Å, as a real surface's vibrations would bring. The surface is undamaged, where one under a plasma is soon disordered. The electrons stay in their ground state, so an ion's neutralisation energy and any heating of the electrons are left out. The usual cells' sizes and frictions were tested with the learned potential NEP89 and a ZBL repulsion, on 780 impacts of Ar at 25 to 75 eV on 13 surfaces, against cells of about 800 to 1,500 atoms, which for the amorphous ones were wider but no deeper. The projectile's fate was the same in 97%, and the energy that it kept differed by a mean 0.4% of the impact's. Where either cell lost an atom off its top, both lost as many in about 70%. The counts of broken bonds differed by 28% of their mean. In r²SCAN this method passed our check against measured scattering and trapping of noble gases on Pt and W, which doesn't test damage or sputtering. For Xe of 4 to 14 eV on Pt(111), the 89 of 96 trajectories that left at the measured angles lost a mean 47% of their energy, against 53% measured at 800 K (Rettner, Barker and Bethune, Phys. Rev. Lett. 67, 2183 (1991), read off a later replot). Their mean error was 11% of the loss, and 34% of its larger changes, of which 94% had the right sign. That met the mark that we had set beforehand. Of He atoms of 8, 15 and 25 eV on W(100), in a narrower cell of 64 atoms with the c(2×2) reconstruction, 0 of 32, 4 of 32, 9 of 32 weren't reflected, which a thin slab and a short run overstate, against 1%, 6%, 20% measured (van Gorkum and Kornelsen, Radiat. Eff. 52, 25 (1980)). That met the mark that we had set beforehand.", "depths": "Depths count down from the host's top, which is the highest atom of its own elements in the slab at rest, outside any loose molecule, and are negative above that. Bonds are judged by distance.", "first_atoms_near_the_line_of_flight_in_r²SCAN": [{"atom": "Pt", "depth_Å": 0.0, "off_the_line_by_Å": 1.69, "bonded_to": "9 Pt", "its_shortest_bond_Å": 2.77, "Bader_charge_e": -0.05}, {"atom": "Pt", "depth_Å": 0.0, "off_the_line_by_Å": 0.41, "bonded_to": "9 Pt", "its_shortest_bond_Å": 2.77, "Bader_charge_e": -0.05}, {"atom": "Pt", "depth_Å": 2.33, "off_the_line_by_Å": 1.67, "bonded_to": "12 Pt", "its_shortest_bond_Å": 2.78, "Bader_charge_e": 0.04}, {"atom": "Pt", "depth_Å": 2.33, "off_the_line_by_Å": 1.54, "bonded_to": "12 Pt", "its_shortest_bond_Å": 2.77, "Bader_charge_e": 0.04}], "outcome_in_r²SCAN": "The Xe is reflected, and keeps 2.73 eV (68.3% of its energy). Nothing else leaves within 503 fs. No bond is left broken or new.", "the_trajectory_in_r²SCAN": {"fs": 503, "steps": 89, "the_projectile's_greatest_depth_Å": -2.15, "its_closest_approaches_Å": {"Pt": 2.29}, "what_came_clear": [{"what": "Xe", "through": "the top", "clear_after_fs": 443, "kinetic_energy_far_away_eV": 2.73, "degrees_from_the_normal": 64, "turned_by_degrees": 71, "cost_of_the_rest_of_its_way_when_taken_out_eV": 0.04}], "greatest_kinetic_energy_of_one_of_the_slab's_atoms_eV": {"Pt": {"in_the_trajectory": 0.58, "from_a_head-on_collision_of_two_free_atoms": 3.85}}, "where_the_energy_is_at_the_end_eV": {"the_motion_of_all_that_left": 2.73, "the_motion_of_all_that_stayed": 0.43, "potential_energy": 0.49, "taken_up_by_friction": 0.33, "lost_by_the_total's_error": 0.02}, "some_steps": {"columns": ["fs", "the projectile's depth, Å", "its kinetic energy, eV", "its nearest atom, Å", "the slab's kinetic energy, eV", "the potential energy, eV"], "rows": [[1.3, -4.28, 4.06, "Pt 4.46", 0.0, -0.06], [27.2, -3.83, 4.1, "Pt 4.13", 0.0, -0.1], [53.7, -3.36, 4.11, "Pt 3.54", 0.0, -0.11], [80.2, -2.9, 4.03, "Pt 2.98", 0.0, -0.03], [107.3, -2.46, 3.53, "Pt 2.49", 0.02, 0.45], [131.0, -2.19, 2.35, "Pt 2.29", 0.27, 1.38], [143.0, -2.15, 2.21, "Pt 2.36", 0.56, 1.23], [179.0, -2.28, 2.5, "Pt 2.85", 0.52, 0.97], [245.0, -2.83, 2.88, "Pt 2.99", 0.42, 0.66], [305.0, -3.42, 2.86, "Pt 3.62", 0.58, 0.49], [365.0, -3.99, 2.82, "Pt 4.16", 0.59, 0.46], [425.0, -4.55, 2.78, "Pt 4.61", 0.5, 0.49], [467.0, null, null, null, 0.41, 0.56]]}}, "the_hardest_collision": {"about": "The step with the greatest force on the projectile, before anything had left. Its potential energy counts from the slab at rest and the projectile far away, and is a single point in each method on r²SCAN's structures. ", "fs": 131.0, "depth_Å": -2.19, "nearest_atom": "Pt", "distance_Å": 2.29, "r²SCAN_force_eV_per_Å": 6.6, "the_projectile's_kinetic_energy_eV": 2.35, "potential_energy_eV": {"r²SCAN": 1.38, "r²SCAN+rVV10": 1.08, "PBEsol": 1.01, "RPBE": 2.08}, "the_methods'_spread": "1.07 eV, which is 27% of the impact's energy", "potential_energy_in_tests_eV": {"r²SCAN with more k-points": 1.42}}, "starting_structure": {"about": "36 atoms at and beneath the first contact, relaxed in r²SCAN. All places are in Cartesian Å, with x and y from the aim, and z from the host's top. The line of flight crosses x = y = 0 at z = 2.00.", "cell": [[14.422, 2.776, 0.0], [-9.615, 11.102, 0.0], [0.0, 0.0, 23.0]], "atoms": ["Pt 2.62 1.82 0.00", "Pt 0.22 -2.34 0.00", "Pt -2.18 -0.95 0.00", "Pt -2.18 1.82 0.00", "Pt 5.03 0.43 0.00", "Pt 2.63 -3.73 0.00", "Pt 2.62 4.60 0.00", "Pt 5.03 3.21 0.00", "Pt 0.22 -5.12 0.00", "Pt -4.59 0.43 0.00", "Pt 0.22 5.98 0.00", "Pt 0.22 0.44 0.00", "Pt 2.62 -0.96 0.00", "Pt 0.22 3.21 0.00", "Pt 5.03 -2.34 0.00", "Pt -2.18 -3.73 0.00", "Pt -2.18 4.60 0.00", "Pt 1.83 0.43 -2.33", "Pt -0.58 -0.95 -2.33", "Pt -0.58 1.82 -2.33", "Pt 1.82 -2.34 -2.33", "Pt 1.82 3.21 -2.33", "Pt 4.23 -0.95 -2.33", "Pt 4.23 1.82 -2.33", "Pt -2.98 0.44 -2.33", "Pt -0.58 -3.73 -2.33", "Pt -0.58 4.60 -2.33", "Pt -2.98 -2.34 -2.33", "Pt -2.98 3.21 -2.33", "Pt 4.23 -3.73 -2.33", "Pt 4.23 4.60 -2.33", "Pt 1.02 -0.95 -4.62", "Pt 1.02 1.83 -4.62", "Pt 3.43 0.44 -4.62", "Pt -1.38 0.44 -4.62", "Pt 3.43 -2.34 -4.62"]}, "run_times": ["r²SCAN relaxation in VASP (140 atoms): 4,048 s on 32 vCPUs (AMD EPYC).", "single points of a free atom or molecule in VASP, in several spin states (r²SCAN) (1 atoms): 139 s on 16 vCPUs (AMD EPYC).", "a leg of a r²SCAN trajectory in VASP (141 atoms): 8,351 s on 32 vCPUs (AMD EPYC).", "single points in VASP (r²SCAN, r²SCAN+rVV10, PBEsol, RPBE), 2 runs (140 to 141 atoms): 1,139 to 1,644 s each on 32 vCPUs (AMD EPYC, Intel Xeon).", "single points of a free atom or molecule in VASP, in several spin states (r²SCAN, r²SCAN+rVV10, PBEsol, RPBE) (1 atoms): 111 s on 16 vCPUs (AMD EPYC).", "r²SCAN single point in VASP, with Bader's charges by critic2 (140 atoms): 1,088 s on 32 vCPUs (Intel Xeon).", "single point in VASP (r²SCAN), 2 runs (140 to 141 atoms): 1,490 to 3,274 s each on 32 vCPUs (AMD EPYC)."]}